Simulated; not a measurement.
{"defect": "Ti in place of Al", "place": "2.6 Å from the electrode's outer plane at interface 1", "stack": "amorphous Al₂O₃ between Mo(110) electrodes", "series": ["Ti in place of the oxide's cation, in a stack of amorphous Al₂O₃ between Mo(110) electrodes, by its depth", "Impurities in place of the oxide's cation at interface 1, in a stack of amorphous Al₂O₃ between Mo(110) electrodes, by the element", "Ti in place of the oxide's cation at the interface, for amorphous Al₂O₃ between electrodes, by the electrode"], "model": "The clean cell has 245 atoms and an area of 112 Å², with sides of 10.3 and 10.9 Å. It repeats the electrode and the oxide with no vacuum, so it's a shorted capacitor with two interfaces, whose outer planes of metal are 18.4 Å apart. The electrode is 5 atomic planes of bcc Mo(110). It has r²SCAN's lattice. The oxide has its exact formula, with no further oxygen for the electrode. So thin a glass lies partly in layers along the electrodes. The learned potential PET-MAD melted the oxide and cooled it over 19 ps to its bulk's density, with springs that kept the electrode whole and the layers from mixing. r²SCAN took the lowest of 3 such stacks, moved oxygen between its faces and its middle to let out a frozen charge, tried 56 local disturbances on it (none of the last round lowered it by over 0.06 eV), and relaxed its atoms and period. It is one model, and a real interface has many structures. A barrier comes from a straight line through the oxide's inner potentials, extended towards the metal, though in a glass they can bend. ", "method": "Plane-wave PAW DFT, with waves that fade out about a cutoff of 510 eV and end at 561, a shifted 2×2×1 k-mesh and 0.2 eV of Gaussian smearing, extrapolated to none. The meta-GGA r²SCAN relaxed all the atoms. The screened hybrid HSE06, the meta-GGA LAK and the GGA PBEsol are single points on its structures. Each functional's last run had a search for lower electronic states, and a free spin unless a note says otherwise. A hybrid gives the oxide the widest gap of these, and is the least suited to the metal. The learned potential PET-MAD relaxed 12 starts at this site. r²SCAN relaxed 3 of the resulting forms. Before r²SCAN's lowest form was chosen, another learned potential relaxed 64 distortions of the best so far, and r²SCAN relaxed 3 of the new forms that it gave. The lattice is the clean stack's. Every formation energy includes r²SCAN's step to a 4×4×1 mesh, which is −0.02 eV. The oxide's band edges are its bulk's in the same functional, lined up by the potential at its inner atoms. A glass's lie in the tails of its bands. The cell is neutral, so any charge on the defect comes from the electrodes, whose Fermi level sets it. Every value is for this cell's 8.9 × 10¹³ defects per cm², with no correction to a lone defect. Inside the oxide that density favours smaller charges, lowers a positive defect's levels and raises a negative one's. No value has vibrations or temperature.", "known_errors": "Against 10 measured barriers for electrons, in stacks with stoichiometric interfaces, HSE06 was 1.34 eV off on average (42% of their size), mostly too low. That failed our check, as it did no better between like cases than predicting no change. Against 8 measured barriers for electrons, in stacks with oxidised interfaces, HSE06 was 0.80 eV off on average (25% of their size), mostly too low. That failed our check, as it did no better between like cases than predicting no change. A defect's shift of the barrier had the measured sign in 9 of 9 cases in HSE06, as a median over sites, though 7 of those medians were under 0.1 eV. No formation energy or size of a shift was checked. Where this model's barriers differ from a real gate's, a defect inside the oxide can take another charge there, and its energy differs by about its charge times that. In r²SCAN, doubling the cell's area (at one k-point) lowered the formation energies of charged defects inside the oxide by 0.07 to 0.21 eV in HfO₂ (four cases, averaging 3.5% of their mean size) and by 0.4 to 0.5 eV in SiO₂ (three, 23%). It moved two in amorphous Al₂O₃ by −0.1 and +0.7 eV, the second of which had rebuilt the small cell's glass, and two at an interface by up to 0.06 eV. A harder search, from other random starts, agreed within 0.02 eV in 22 of 23 sampled cases, and lowered one O vacancy in a glass by 1.4 eV (23%). Both used only PET-MAD. Further starts from another learned potential lowered 5 of 50 cases by over 0.1 eV, by a median of 0.4 eV (19%) and up to 4.8, and the method says whether this case had those. No search annealed, so a lower form can still be missed, above all in a glass.", "notes": ["The barrier's shift is this form's, and not the defect's in general. In r²SCAN another form, in which no atom has left its site, is 0.08 eV higher, and at this cell's density shifts it by +0.00 eV instead of −0.12."], "conventions": "A formation energy exchanges atoms with hcp Ti and fcc Al. A solid element has its r²SCAN structure and no spin, and a hybrid's energy for a metal is a doubtful zero. Edges and peaks count from the Fermi level, and the near atoms' places from the defect, with z rising through the oxide from interface 1 to 2. The barrier runs from the Fermi level to the oxide's conduction edge. The bands' shift fades towards a far electrode because the two are shorted. The barrier's shift follows that of the bands back to the nearer interface, and a positive one raises the electrode's effective work function. A peak is one in the density of Kohn–Sham states on the oxide's atoms near the defect, between −5 and +2.8 eV, and isn't a charge transition level. An orbital of both spins that lay wholly on those atoms would count as two states.", "the_site_in_the_clean_stack_in_r²SCAN": [{"atom": "Al180", "bonds_angstrom": ["O 1.72", "O 1.76", "O 1.77", "O 1.79"], "bader_charge": 2.58}], "formation_energy_eV": {"HSE06": 0.38, "LAK": 0.49, "r²SCAN": 0.45, "PBEsol": 0.21}, "electron_barrier_of_the_clean_interface_eV": {"HSE06": 1.88, "LAK": 1.63, "r²SCAN": 1.53, "PBEsol": 1.1}, "shift_of_that_barrier_eV": {"HSE06": -0.17, "LAK": -0.13, "r²SCAN": -0.12, "PBEsol": -0.11}, "agreement_of_the_functionals": {"formation_energy": "the same sign in all, with a spread of 0.28 eV, or 73% of its mean size", "shift_of_the_barrier": "the same sign in all, with a spread of 0.06 eV, or 45% of its mean size"}, "relaxed_structure": {"r²SCAN": {"bonds_angstrom": {"Ti246": {"O103": 1.82, "O84": 1.91, "O115": 1.95, "O189": 2.01}}, "new_bonds_between_host_atoms_angstrom": {"Mo70–O84": 2.07, "Mo73–O103": 2.19}, "broken_bonds_angstrom": {"Mo73–O84": 3.33, "O103–Al125": 2.75}, "largest_move_of_a_host_atom_angstrom": {"within 5 Å": 1.41, "beyond": 0.14}, "near_atoms_angstrom": {"Ti246": [0.0, 0.0, 0.0], "O103": [1.12, -1.39, -0.32], "O84": [-0.81, 1.26, -1.17], "O115": [-1.65, -0.2, 1.03], "O189": [0.68, 0.19, 1.89], "Al153": [-0.98, 0.36, 2.67], "Mo73": [1.08, -1.14, -2.49], "Mo74": [-1.58, -0.36, -2.54], "O133": [2.86, 1.12, -0.17], "Mo69": [0.73, 1.51, -2.66], "O110": [-1.41, -2.88, -0.35], "O169": [-3.16, -0.82, -1.18], "Al238": [-3.37, -0.67, 0.7], "Al143": [2.17, -0.16, 2.8], "Al199": [2.52, -2.51, -0.41], "Al125": [-0.15, -3.67, 0.55], "Al148": [2.71, 2.78, 0.21]}}}, "other_minima_without_the_electronic_search": {"r²SCAN": [{"eV_higher": 0.08, "bonded_to": "five O"}, {"eV_higher": 0.44, "bonded_to": "five O"}]}, "electrons": {"HSE06": {"oxide_edges_nearest_the_defect_in_the_clean_stack_eV": {"valence": -3.57, "conduction": 1.87}, "those_edges_as_the_layer_of_defects_shifts_them_eV": {"valence": -3.66, "conduction": 1.78}, "peaks_that_it_adds_in_that_gap": [{"eV": 1.01, "state": "empty", "states_on_the_near_atoms": 2.2, "mostly_on": ["Ti246"]}, {"eV": 1.71, "state": "empty", "states_on_the_near_atoms": 2.3, "mostly_on": ["Ti246"]}], "bader_electrons_gained_by_the_electrode": 0.34, "bader_charges": {"Ti246": 2.12, "O103": -1.41, "O84": -1.27, "O115": -1.55, "O189": -1.59}, "their_changes_from_the_clean_stack": {"O103": 0.32, "O84": 0.18, "O115": 0.17, "O189": 0.13}, "spin_on_the_near_atoms_muB": 0.0, "shift_of_the_oxide's_bands_eV_by_distance_from_that_interface": {"4 Å": -0.1, "7 Å": -0.11, "10 Å": -0.08, "12 Å": -0.05, "15 Å": -0.02}}, "LAK": {"oxide_edges_nearest_the_defect_in_the_clean_stack_eV": {"valence": -2.86, "conduction": 1.62}, "those_edges_as_the_layer_of_defects_shifts_them_eV": {"valence": -2.94, "conduction": 1.54}, "peaks_that_it_adds_in_that_gap": [{"eV": 0.53, "state": "empty", "states_on_the_near_atoms": 2.0, "mostly_on": ["Ti246"]}, {"eV": 1.29, "state": "empty", "states_on_the_near_atoms": 2.4, "mostly_on": ["Ti246"]}], "bader_electrons_gained_by_the_electrode": 0.42, "bader_charges": {"Ti246": 2.09, "O103": -1.41, "O84": -1.27, "O115": -1.55, "O189": -1.6}, "their_changes_from_the_clean_stack": {"O103": 0.32, "O84": 0.19, "O115": 0.17, "O189": 0.13}, "spin_on_the_near_atoms_muB": 0.0, "shift_of_the_oxide's_bands_eV_by_distance_from_that_interface": {"4 Å": -0.08, "7 Å": -0.08, "10 Å": -0.06, "12 Å": -0.03, "15 Å": -0.02}}, "r²SCAN": {"oxide_edges_nearest_the_defect_in_the_clean_stack_eV": {"valence": -2.85, "conduction": 1.53}, "those_edges_as_the_layer_of_defects_shifts_them_eV": {"valence": -2.92, "conduction": 1.45}, "peaks_that_it_adds_in_that_gap": [{"eV": 0.54, "state": "empty", "states_on_the_near_atoms": 2.0, "mostly_on": ["Ti246"]}, {"eV": 1.2, "state": "empty", "states_on_the_near_atoms": 2.4, "mostly_on": ["Ti246"]}], "bader_electrons_gained_by_the_electrode": 0.34, "bader_charges": {"Ti246": 2.04, "O103": -1.4, "O84": -1.24, "O115": -1.54, "O189": -1.59}, "their_changes_from_the_clean_stack": {"O103": 0.34, "O84": 0.2, "O115": 0.18, "O189": 0.14}, "spin_on_the_near_atoms_muB": 0.0, "shift_of_the_oxide's_bands_eV_by_distance_from_that_interface": {"4 Å": -0.08, "7 Å": -0.07, "10 Å": -0.06, "12 Å": -0.03, "15 Å": -0.02}}, "PBEsol": {"oxide_edges_nearest_the_defect_in_the_clean_stack_eV": {"valence": -2.52, "conduction": 1.09}, "those_edges_as_the_layer_of_defects_shifts_them_eV": {"valence": -2.59, "conduction": 1.03}, "peaks_that_it_adds_in_that_gap": [{"eV": 0.53, "state": "empty", "states_on_the_near_atoms": 2.2, "mostly_on": ["Ti246"]}], "bader_electrons_gained_by_the_electrode": 0.24, "bader_charges": {"Ti246": 1.94, "O103": -1.35, "O84": -1.19, "O115": -1.5, "O189": -1.55}, "their_changes_from_the_clean_stack": {"O103": 0.35, "O84": 0.2, "O115": 0.18, "O189": 0.14}, "spin_on_the_near_atoms_muB": 0.0, "shift_of_the_oxide's_bands_eV_by_distance_from_that_interface": {"4 Å": -0.07, "7 Å": -0.06, "10 Å": -0.06, "12 Å": -0.03, "15 Å": -0.01}}}, "run_times": ["search of the defect's forms with the learned potential PET-MAD (245 atoms): 251 s on 16 vCPUs (AMD EPYC).", "relaxation with r²SCAN, 7 runs (245 atoms): 64 to 860 s each on 16 vCPUs (AMD EPYC, AMD EPYC 9755, Intel Xeon, Intel Xeon 6975P-C).", "single point with r²SCAN, 4 runs (245 atoms): 315 to 1,809 s each on 16 vCPUs (AMD EPYC, AMD EPYC 9755, Intel Xeon 6975P-C).", "relaxations with a learned potential, and not DFT (245 atoms): 10 s on one shared H100.", "single point with HSE06 (245 atoms): 140 s on one H200.", "run in the DFT code that needed a larger machine (245 atoms): 4,097 s on 32 vCPUs (AMD EPYC 9755).", "single point with HSE06 (245 atoms): 161 s on one H100.", "single point with LAK, 2 runs (245 atoms): 856 to 2,665 s each on 16 vCPUs (AMD EPYC, AMD EPYC 9755).", "single point with PBEsol, 2 runs (245 atoms): 399 to 577 s each on 16 vCPUs (AMD EPYC)."]}